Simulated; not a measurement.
{"formula": "CsRb2ZnF6", "space_group": "P2_1/c", "property": "plasma frequency and Fermi velocity", "method": {"name": "r²SCAN", "program": "The DFT code and BoltzTraP2 26.3.1", "known_error": "In our tests on 28 metals, its plasma frequencies missed the measured ones by 13% in the median and were mostly too high, most of all in the magnets Fe and FeSn, at 1.7 and 2.6 times the measured."}, "notes": ["BoltzTraP2 interpolated the bands from 408 irreducible k-points. The sums over the Fermi surface are at 300 K, without spin–orbit coupling. The plasma frequency is Drude's, unscreened. All electrons are taken to have one mean free path λ, which isn't calculated. Correlations that make electrons heavier are left out.", "These are the figures of the magnetic order that is given, and can change much with that order.", "The remaining notes are on the crystal's structure and ground state.", "Without a U, r²SCAN can turn an insulating oxide or halide with moments into a metal.", "r²SCAN can give a metal moments that are too large, or that the real one lacks, and can choose the wrong order."], "caution": "The crystal's structure or ground state is in some doubt; see the notes after the results.", "values": {"plasma_frequency_eV": 0.91, "rms_fermi_velocity_1e5_m_per_s": 0.93, "resistivity_times_mean_free_path_1e-16_ohm_m2": 57.9, "lowest_plasma_frequency_eV": 0.81, "highest_plasma_frequency_eV": 0.99, "resistivity_times_mean_free_path_along_best_axis_1e-16_ohm_m2": 51.1, "resistivity_times_mean_free_path_along_worst_axis_1e-16_ohm_m2": 65.9, "spin_polarisation_of_current_percent": -100}, "structure": {"cell": {"a": 6.399, "b": 6.705, "c": 11.073, "beta": 124.98}, "sites": [["Cs", "2a", 0, 0, 0], ["Rb", "4e", 0.2641, 0.045, 0.7476], ["Zn", "2d", 0.5, 0, 0.5], ["F", "4e", 0.2055, 0.0559, 0.3038], ["F", "4e", 0.2951, 0.6651, 0.0358], ["F", "4e", 0.4142, 0.237, 0.5738]], "relaxed_in": "r²SCAN", "starting_structure": "a calculated one from the Alexandria database"}, "ground_state": {"method": "r²SCAN", "program": "dft", "energy_above_hull_meV_per_atom": 39, "magnetic_order": "ferromagnetic", "kind_of_order_is_decided_in_this_method": false}, "notes_on_the_results": {"notes": ["The plasma frequency is 0.99 eV along b, 0.91 at 3° from a and 0.81 at 3° from the normal to the ab plane, with a root mean square of 0.91.", "The resistivity times λ is 51.1 × 10⁻¹⁶ Ω m² along b, 58.6 at 6° from a and 65.9 at 6° from the normal to the ab plane, with a harmonic mean of 57.9.", "The mean plasma frequency is 0.00 eV for the majority spin and 0.91 eV for the minority spin, which add in squares. In these sums the two spins have 0.00 and 0.71 states per eV and atom. With one relaxation time, the current's spin polarisation is 100%, in favour of the minority spin.", "The remaining notes are on the crystal's structure and ground state.", "The magnetic order is undecided, since the lowest states are too close to rank with confidence."]}, "run_times": {"this_property": ["r²SCAN single point with band energies, 5 runs (20 atoms, 240 k-points, spin-polarised): from 49 s (bands at 63 k-points) to 1.8 min (bands at 320 k-points) on 16 vCPUs (Intel Xeon), summing to 6.5 min.", "BoltzTraP2, band interpolation and Boltzmann transport, 3 runs (20 atoms, 6 bands): from 2 s (164 irreducible k-points) to 4 s (408 irreducible k-points) on 4 vCPUs (AMD EPYC), summing to 9 s.", "Together these used 1.7 vCPU-hours."]}}